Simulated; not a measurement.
{"formula": "RbAuSe", "space_group": "Cmcm", "property": "point defect", "of": {"defect": "Se vacancy"}, "method": {"name": "r²SCAN+rVV10 supercell at one k-point, searched from several starting structures in PBEsol, corrected for its size, and set against HSE06's band edges", "program": "VASP 6.6.1, with our DFT code for the band edges and the permittivity, and pydefect 0.10.1 for the correction", "known_error": "Seven anion vacancies' levels were 0.6 eV from measured ones on average; formation energies were 0.5 eV off for Schottky and Frenkel pairs, nearly all in halides, and a like calculation of neutral oxygen vacancies was 0.8 eV off."}, "notes": ["Charges from +2 to −2 were calculated, in a supercell of 48 atoms whose images lie 12.6 Å apart. There, at one mean-value k-point, away from Γ, VASP relaxed twelve defect structures with PBEsol, and then, with r²SCAN+rVV10, the best at each charge that the defect held. A relaxation stops, often at its first step in the second functional, once it is predicted to gain under 4 meV more in the first or 8 meV in the second, and that gain is counted. One that runs out of steps may have up to 50 meV left. The size correction (after Kumagai and Oba) uses a static permittivity of 5.3 to 9.5 by axis.", "The remaining notes are on the crystal's structure and ground state.", "The gap in r²SCAN+rVV10 is typically 20 to 30% too narrow, by our tests.", "With spin–orbit coupling a gap in r²SCAN+rVV10 is usually too narrow, so it needn't be nearer the real one than the gap without."], "caution": "Some of these results are doubtful; see the notes after them.", "structure": {"cell": {"a": 6.719, "b": 8.348, "c": 6.688}, "sites": [["Rb", "4c", 0, 0.3686, 0.25], ["Au", "4a", 0, 0, 0], ["Se", "4c", 0, 0.788, 0.25]], "relaxed_in": "r²SCAN+rVV10", "starting_structure": "a measured one from the Crystallography Open Database"}, "values": {"host_band_gap_eV": 2.66, "stable_charges": [0, -2], "transition_levels": [{"charges": "0/-2", "above_valence_band_eV": 2.52, "below_conduction_band_eV": 0.14}], "formation_energy_with_fermi_level_at_valence_band_top_eV": {"+1": 2.02, "0": 1.6, "-1": 4.28, "-2": 6.64}, "formation_energy_with_fermi_level_in_mid_gap_eV": 1.6, "growth_for_these_energies": {"favours_the_defect": "most", "chemical_potentials_from_elements_at_0_K_eV": {"Se": -0.83}, "in_equilibrium_with": ["elemental Au", "solid Rb₃AuSe₂ (structure by analogy)"]}, "opposite_growth": {"chemical_potentials_from_elements_at_0_K_eV": {"Se": -0.32}, "in_equilibrium_with": ["solid RbAuSe₂ (structure by analogy)"], "adds_to_formation_energy_eV": 0.52}, "capture_of_a_carrier": {"charge_before": -2, "captures": "hole", "zero_phonon_line_eV": 2.36, "relaxation_energy_eV": 0.69, "mean_phonon_energy_meV": 8, "huang_rhys_factor": 86.2, "classical_barrier_to_nonradiative_capture_eV": 1.01, "emission_peak_if_radiative_eV": 1.67, "emission_width_at_300_K_eV": 0.45}}, "ground_state": {"method": "r²SCAN+rVV10", "program": "our DFT code", "energy_above_hull_meV_per_atom": 0, "magnetic_order": "none"}, "notes_on_the_results": {"notes": ["Aligned by the mean electrostatic potential, HSE06's valence-band top lies 0.37 eV below r²SCAN+rVV10's, and its conduction-band bottom 0.19 eV above r²SCAN+rVV10's, whose gap is 2.10 eV with the supercell's settings. These values leave out spin–orbit coupling, which narrows the ground state's gap by 0.10 eV. Unless it is said below, a deep level stays put while those edges move, so its depth changes by that edge's shift.", "The level (0/−2) takes more than one electron at once (negative U), and there the charge −1 lies 0.16 eV higher. No positive state was found to be stable in the gap (though the crossing (+1/0) lies only 0.42 eV inside the valence band).", "At a charge of 0, its 2 nearest Au (at first 2.43 Å away) move about 0.2 Å inwards. At a charge of −2, its 2 nearest Au (at first 2.43 Å away) move about 0.75 Å inwards.", "At a charge of −2 the defect can capture a hole from the valence-band top, which frees 2.36 eV. The atoms then move, by 18.0 amu^½ Å in mass-weighted distance, and give 0.69 eV to phonons, so the emission peaks at 1.67 eV. Of that relaxation, 0.11 eV is the correction for the cell's size, mostly for the ions' polarisation beyond it. The motion and its forces are only those within the cell. By the forces that set off that motion, the phonons' mean energy is 8 meV, and so the Huang–Rhys factor is 86. That makes the band 0.17 eV wide at half its height in the cold, and 0.45 eV at 300 K. The two states' parabolas cross 1.0 eV up, which is the classical barrier to capture without light. Any error in HSE06's gap passes into these energies. This capture is at the level (−1/−2), 2.36 eV above the valence-band top and 0.30 eV below the conduction-band bottom. That isn't among the levels above, since the state at a charge of −1 misses being stable by 0.16 eV where it comes nearest. In that state, with one unpaired electron and 72% of the atoms' spin on two Au and two Se, its 2 nearest Au (at first 2.43 Å away) move about 0.35 Å inwards. Stiff modes rule the phonons' mean energy, so the Huang–Rhys factor is a lower bound. In our tests in GaN, this method's emission peaks were 0.15 to 0.9 eV too low.", "That near the conduction-band bottom, and at so high a charge, (0/−2) may not lie in the gap at all, given the error of the correction for the cell's size.", "At a charge of +1, where it isn't stable, the last carriers may be the band's own, which only so small a cell holds near the defect. The level (0/−2) lies inside r²SCAN's own conduction band, and would leave the gap if it moved with that edge to HSE06's. HSE06 often makes so wide a gap too narrow, by a few tenths of an eV or, in the widest, by over 2 eV, so levels may lie further from one edge or both than is given, and one just inside the true gap may be missed. The edges' error also passes into the formation energies of charged states, and of those with a shallow or localised carrier."]}, "run_times": {"this_property": ["Our DFT code, r²SCAN single point, 2 runs (6 atoms): 6 s (60 k-points) and 6 s (192 k-points) on 4 vCPUs (AMD EPYC).", "Our DFT code, r²SCAN single point with band energies, 4 runs (6 atoms, 60 k-points): from 6 s to 8 s (both of those: bands at 16 k-points) on 4 vCPUs (AMD EPYC), summing to 29 s.", "Our DFT code, HSE06 single point with band energies (6 atoms, 64 k-points, bands at 3 k-points): 50 s on 16 vCPUs (AMD EPYC).", "Our DFT code, r²SCAN single point with band energies (6 atoms, 108 k-points, bands at 4 k-points): 8 s on 4 vCPUs (AMD EPYC).", "Our DFT code, r²SCAN DFPT Γ-point phonons, permittivity and Born charges with their ground state (6 atoms, 72 k-points, further k-points of its own for the field's response): 24 s on 16 vCPUs (AMD EPYC).", "pydefect, finite-size charge corrections, 14 runs: 2 to 3 s each on 4 vCPUs, summing to 31 s.", "Its runs, timed or not, include those on the perfect crystal, and any on an element, but not those behind its hull of competing phases."]}}